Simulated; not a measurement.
{"formula": "FeTiF6", "space_group": "C2", "property": "a calculation that gave no result", "of": {"calculation": "the dielectric response"}, "method": {"name": "the dielectric response, for the crystal as relaxed in r²SCAN+U (U = 2.5 eV on Fe and 1.4 eV on Ti)", "program": "dft"}, "notes": ["Perturbation theory here doesn't take r²SCAN+U with spin. So this calculation moves atoms for the vibrations and the Born charges, and takes the electronic permittivity from HSE06, or failing that from PBEsol. It also repeats the whole in PBEsol, for comparison.", "The remaining notes are on the crystal's structure and ground state.", "In our tests on five chlorides and bromides, the gap in r²SCAN with a U was up to 1.5 eV too narrow. We have tested no fluoride, whose gap may be several eV too narrow.", "r²SCAN+U can choose the wrong magnetic order, or give one to a crystal that really has none.", "With a U, an order of the d orbitals can distort a crystal far more than it really does."], "caution": "The crystal's structure or ground state is in some doubt; see the notes after the results.", "structure": {"cell": {"a": 4.969, "b": 8.768, "c": 9.358, "beta": 90.26}, "sites": [["Fe", "2a", 0, 0, 0], ["Fe", "2b", 0, 0.3401, 0.5], ["Ti", "4c", 0.008, 0.6717, 0.2507], ["F", "4c", 0.1211, 0.5123, 0.6328], ["F", "4c", 0.1411, 0.8278, 0.135], ["F", "4c", 0.1641, 0.8128, 0.6327], ["F", "4c", 0.1836, 0.1828, 0.6314], ["F", "4c", 0.1865, 0.5256, 0.1341], ["F", "4c", 0.2062, 0.1552, 0.1328]], "relaxed_in": "r²SCAN+U (U = 2.5 eV on Fe and 1.4 eV on Ti)", "starting_structure": "a calculated one from the Alexandria database"}, "ground_state": {"method": "r²SCAN+U", "program": "dft", "energy_above_hull_meV_per_atom": 9, "magnetic_order": "antiferromagnetic"}, "notes_on_the_results": {"notes": ["It was stopped before it finished.", "The remaining notes are on the crystal's structure and ground state.", "The crystal's relaxation began in space group P-31c with 16 atoms in the primitive cell, and didn't keep that symmetry.", "The crystal lies 9 meV per atom above another structure of this formula, one from our own calculations in space group P-1."]}, "run_times": {"this_calculation": ["r²SCAN+U finite-difference Γ-point phonons with their ground state, unfinished (32 atoms, 48 k-points, spin-polarised): 5.0 h on 16 vCPUs (Intel Xeon)."]}}